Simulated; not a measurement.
{"formula": "Cd4TeSe3", "space_group": "Pmm2", "property": "point defect", "of": {"defect": "Te vacancy"}, "method": {"name": "r²SCAN+rVV10 supercell at one k-point, searched from several starting structures in PBEsol, corrected for its size, and set against HSE06's band edges", "program": "VASP 6.6.1, with our DFT code for the band edges and the permittivity, and pydefect 0.10.1 for the correction", "known_error": "Seven anion vacancies' levels were 0.6 eV from measured ones on average; formation energies were 0.5 eV off for Schottky and Frenkel pairs, nearly all in halides, and a like calculation of neutral oxygen vacancies was 0.8 eV off."}, "notes": ["Charges from +2 to 0 were calculated, in a supercell of 48 atoms whose images lie 10.7 Å apart. There, at one mean-value k-point, away from Γ, VASP relaxed seven defect structures with PBEsol, and then, with r²SCAN+rVV10, the best at each charge that the defect held. A relaxation stops, often at its first step in the second functional, once it is predicted to gain under 4 meV more in the first or 8 meV in the second, and that gain is counted. One that runs out of steps may have up to 50 meV left. The size correction (after Kumagai and Oba) uses a static permittivity of 10.1 to 10.2 by axis.", "The remaining notes are on the crystal's structure and ground state.", "Without spin–orbit coupling, a narrow gap in r²SCAN+rVV10 of a compound of Sb, Te, Hg or Tl can be too wide as well as too narrow.", "With spin–orbit coupling a gap in r²SCAN+rVV10 is usually too narrow, so it needn't be nearer the real one than the gap without."], "caution": "Some of these results are doubtful; see the notes after them.", "values": {"host_band_gap_eV": 1.28, "stable_charges": [2, 0], "further_charges_may_be_stable": true, "transition_levels": [{"charges": "+2/0", "above_valence_band_eV": 0.79, "below_conduction_band_eV": 0.5}], "formation_energy_with_fermi_level_at_valence_band_top_eV": {"+2": 0.13, "+1": 1.3, "0": 1.7}, "formation_energy_with_fermi_level_in_mid_gap_eV": 1.41, "growth_for_these_energies": {"favours_the_defect": "most", "chemical_potentials_from_elements_at_0_K_eV": {"Te": -1.03}, "in_equilibrium_with": ["the phases into which the crystal would decompose, in its place", "elemental Cd", "solid CdTe from the Materials Project"]}, "opposite_growth": {"chemical_potentials_from_elements_at_0_K_eV": {"Te": 0.0}, "in_equilibrium_with": ["the phases into which the crystal would decompose, in its place", "elemental Te"], "adds_to_formation_energy_eV": 1.03}, "capture_of_a_carrier": {"charge_before": 1, "captures": "electron", "zero_phonon_line_eV": 0.88, "relaxation_energy_eV": 0.78, "mean_phonon_energy_meV": 11, "huang_rhys_factor": 69.3, "classical_barrier_to_nonradiative_capture_eV": 0.0, "emission_peak_if_radiative_eV": null, "emission_width_at_300_K_eV": null}}, "structure": {"cell": {"a": 4.391, "b": 8.786, "c": 6.187}, "sites": [["Cd", "1a", 0, 0, 0], ["Cd", "1b", 0, 0.5, 0.038], ["Cd", "2h", 0.5, 0.2616, 0.5377], ["Te", "1c", 0.5, 0, 0.2792], ["Se", "1d", 0.5, 0.5, 0.278], ["Se", "2g", 0, 0.2585, 0.7789]], "relaxed_in": "r²SCAN+rVV10", "starting_structure": "a calculated one from the Materials Project"}, "ground_state": {"method": "r²SCAN+rVV10", "program": "our DFT code", "energy_above_hull_meV_per_atom": 8, "magnetic_order": "none"}, "notes_on_the_results": {"notes": ["Aligned by the mean electrostatic potential, HSE06's valence-band top lies 0.23 eV below r²SCAN+rVV10's, and its conduction-band bottom 0.23 eV above r²SCAN+rVV10's, whose gap is 0.82 eV with the supercell's settings. These values leave out spin–orbit coupling, which narrows the ground state's gap by 0.12 eV. Unless it is said below, a deep level stays put while those edges move, so its depth changes by that edge's shift.", "The level (+2/0) takes more than one electron at once (negative U), and there the charge +1 lies 0.39 eV higher.", "At a charge of +2, its 4 nearest Cd (at first 2.80 Å away) move about 0.55 Å outwards. At a charge of 0, its 4 nearest Cd (at first 2.80 Å away) move by up to 0.4 Å outwards and 0.8 Å inwards.", "These energies put the crystal 8 meV per atom above its competing phases of other formulas, which is within the functional's error, so it is taken as level with them, which narrows the chemical potentials' range or fixes them.", "At a charge of +1 the defect can capture an electron from the conduction-band bottom, which frees 0.88 eV. The atoms then move, by 8.5 amu^½ Å in mass-weighted distance, and give 0.78 eV to phonons, so the emission peaks at 0.11 eV. Of that relaxation, 0.07 eV is the correction for the cell's size, mostly for the ions' polarisation beyond it. The motion and its forces are only those within the cell. By the forces that set off that motion, the phonons' mean energy is 11 meV, and so the Huang–Rhys factor is 69. That makes the band 0.22 eV wide at half its height in the cold, and 0.48 eV at 300 K. The two states' parabolas cross 0.00 eV up, which is the classical barrier to capture without light. Any error in HSE06's gap passes into these energies. This capture is at the level (+1/0), 0.40 eV above the valence-band top and 0.88 eV below the conduction-band bottom. That isn't among the levels above, since the state at a charge of +1 misses being stable by 0.39 eV where it comes nearest. In that state, with one unpaired electron and 67% of the atoms' spin on two Cd and three Se, its 4 nearest Cd (at first 2.80 Å away) move by up to 0.5 Å outwards and 0.3 Å inwards. Stiff modes rule the phonons' mean energy, so the Huang–Rhys factor is a lower bound. By these energies so much of what the capture frees goes to phonons that it would hardly give light, so its peak and width are only for information. In our tests in GaN, this method's emission peaks were 0.15 to 0.9 eV too low.", "No run was made at a negative charge, since the search stops where PBEsol shows no level of the defect's own for more electrons, so such a state isn't ruled out."]}, "run_times": {"this_property": ["Our DFT code, r²SCAN single point, 2 runs (8 atoms): 9 s (54 k-points) and 18 s (144 k-points) on 4 vCPUs (Intel Xeon 6975P-C).", "Our DFT code, r²SCAN single point with band energies, 3 runs (8 atoms): from 12 s (96 k-points, bands at 4 k-points) to 24 s (108 k-points, bands at 4 k-points) on 4 vCPUs, summing to 55 s.", "Our DFT code, HSE06 single point (8 atoms, 90 k-points): 1.7 min on 16 vCPUs (AMD EPYC).", "Our DFT code, r²SCAN DFPT Γ-point phonons, permittivity and Born charges with their ground state (8 atoms, 96 k-points, 350-point k-mesh for the density and further k-points of its own for the field's response): 2.7 min on 16 vCPUs (Intel Xeon).", "pydefect, finite-size charge corrections, 7 runs: 2 to 3 s each on 4 vCPUs (AMD EPYC), summing to 15 s.", "Its runs, timed or not, include those on the perfect crystal, and any on an element, but not those behind its hull of competing phases."]}}